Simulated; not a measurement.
{"formula": "PtAuBi4", "space_group": "P2_1/c", "property": "orbital make-up of the electronic states", "method": {"name": "r²SCAN+rVV10, with Löwdin's projections of the states", "program": "our DFT code", "known_error": "In our tests on 61 crystals, our DFT code and VASP agreed within 0.05 eV on a centre and 1 point on a share nine times in ten, but another choice of orbitals often changes a share by 10 to 60% of itself, and typically moves a centre by 0.1 eV, or by 0.3 for an early metal's d and 0.7 for a metal's p."}, "notes": ["Our DFT code projects the states on free atoms' orbitals, made orthogonal by Löwdin's method, and our own script averages over energy, so counts and shares are approximate.", "A shell's centre is the mean energy of the middle 80% of its filled states, over all its element's atoms, and its marks are the means around their 10% and 90% points. Its count includes its share of the bonds, so a formally empty shell has one too.", "Energies are from the Fermi level, and states are counted down to −12 eV, or −17 for Bi 6s and Bi 6p. A shell may have gaps between its marks, so its centre is a mean and needn't be a level. Weight in a distant band can pull a mark far out, and the centre too.", "Densities of states are of both spins, and are converged to about 5%, except beside narrow peaks and in dips. Those at the Fermi level are averaged over about 0.1 eV, so beside a steep edge they take in its tail.", "The rest of the states lies in shells that aren't named, such as most elements' outer s, or in no orbital, as between the atoms. Most metals' empty p shells aren't projected on, so their neighbours' counts and shares take in part of that weight.", "These states are calculated without spin–orbit coupling, which would split Au 5d, Bi 6p and Pt 5d."], "structure": {"cell": {"a": 6.836, "b": 6.841, "c": 6.84, "beta": 90.16}, "sites": [["Pt", "2a", 0, 0, 0], ["Au", "2d", 0.5, 0, 0.5], ["Bi", "4e", 0.1206, 0.1322, 0.6334], ["Bi", "4e", 0.3649, 0.6257, 0.6233]], "relaxed_in": "r²SCAN+rVV10", "starting_structure": "a calculated one from the Alexandria database"}, "values": {"filled_shells": {"Pt 5d": {"electrons_per_atom": 9.0, "centre_eV": -3.57, "lower_mark_eV": -5.0, "upper_mark_eV": -2.1}, "Au 5d": {"electrons_per_atom": 9.6, "centre_eV": -5.11, "lower_mark_eV": -5.8, "upper_mark_eV": -3.9}, "Bi 6s": {"electrons_per_atom": 1.9, "centre_eV": -11.04, "lower_mark_eV": -12.6, "upper_mark_eV": -5.7}, "Bi 6p": {"electrons_per_atom": 3.2, "centre_eV": -3.07, "lower_mark_eV": -6.6, "upper_mark_eV": -0.7}}, "states_at_the_fermi_level_per_eV_per_atom": 0.5, "mean_states_per_eV_per_atom_in_ranges_from_the_fermi_level": {"−1.5 to 0 eV": 0.51, "−0.3 to 0 eV": 0.41, "0 to 0.3 eV": 0.47, "0 to 1.5 eV": 0.39}, "shares_at_the_fermi_level_percent": {"Bi 6p": 72, "Pt 5d": 9, "Bi 6s": 7, "Au 5d": 5, "the rest": 7}, "states_at_the_fermi_level_per_eV_per_atom_of_its_element": {"Pt 5d": 0.27, "Au 5d": 0.14, "Bi 6s": 0.051, "Bi 6p": 0.54}}, "ground_state": {"method": "r²SCAN+rVV10", "program": "our DFT code", "energy_above_hull_meV_per_atom": 8, "magnetic_order": "none"}, "notes_on_the_results": {"notes": ["Within 1.5 eV of the Fermi level the density of states, per eV and atom and averaged over about 0.1 eV, is highest (0.88) at −0.85 eV. It stays above half of that from −1.38 to −0.68 eV. Within 1.5 eV of the Fermi level it is lowest (0.27) at −0.35 eV."]}, "run_times": {"this_property": ["Our DFT code, r²SCAN+rVV10 single point with density of states (12 atoms, 5×5×5 k-mesh, 10×10×10 k-mesh for the density of states): 66 s on 16 vCPUs (AMD EPYC)."]}}